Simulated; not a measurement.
{"formula": "PbRhPuO6", "space_group": "P-31c", "property": "refractive index and optical absorption", "method": {"name": "r²SCAN by independent particles, moved to HSE06's gap, without excitons, local fields, phonons or spin–orbit coupling", "program": "dft", "known_error": "We have no test on magnets, and in our tests on 54 other crystals with direct gaps over 1.2 eV, it missed the refractive index measured below the gap by 3% on average."}, "notes": ["Spin–orbit coupling, which is left out, splits a partly filled f shell, and may change the gap and this spectrum markedly.", "The onsets share the error of HSE06's gap. We have no test on such magnets, and in our tests on four magnetic dioxides of actinides HSE06 missed the measured gap by 0.3 eV on average.", "The remaining notes are on the crystal's structure and ground state.", "A partly filled 5f shell has several states in r²SCAN, and a calculation can end in one that is up to 0.1 eV per atom above the lowest, with another gap and another ranking of the magnetic orders.", "r²SCAN puts the filled 5f levels of plutonium too high and the empty ones too low, so the real gap may be much wider than r²SCAN's, as it was by 1.5 to 2 eV in our tests of three dioxides.", "With spin–orbit coupling a gap in r²SCAN is usually too narrow, so it needn't be nearer the real one than the gap without.", "r²SCAN can choose the wrong magnetic order, or give one to a crystal that really has none."], "caution": "Some of these results are doubtful; see the notes after them.", "structure": {"cell": {"a": 5.231, "c": 11.13}, "sites": [["Pb", "2b", 0, 0, 0], ["Rh", "2c", "1/3", "2/3", 0.25], ["Pu", "2d", "2/3", "1/3", 0.25], ["O", "12i", 0.0022, 0.3602, 0.1484]], "relaxed_in": "r²SCAN", "starting_structure": "a calculated one from the Alexandria database"}, "values": {"refractive_index_at_long_wavelengths": 2.87, "electronic_permittivity": 8.24, "refractive_index_at_589_nm": 3.11, "refractive_index_at_589_nm_by_polarisation": {"across c": 3.22, "along c": 2.88}, "birefringence_at_long_wavelengths": 0.388, "birefringence_at_589_nm": 0.341, "abbe_number": null, "onset_of_direct_absorption_at_1_per_μm_eV": 1.7, "onset_above_band_gap_eV": 0.11, "onset_of_direct_absorption_at_10_per_μm_eV": 1.75, "direct_absorption_at_589_nm_per_μm": 19, "efficiency_of_an_ideal_solar_cell_0.5_μm_thick_by_direct_absorption_percent": 26.7}, "ground_state": {"method": "r²SCAN", "program": "dft", "energy_above_hull_meV_per_atom": 132, "magnetic_order": "antiferromagnetic"}, "notes_on_the_results": {"notes": ["Every transition is moved up by 0.86 eV, which makes the least direct gap 1.68 eV, as in HSE06. The band gap in HSE06 is 1.59 eV, and without phonons nothing is absorbed between the two.", "The transition across r²SCAN's least direct gap, at M, is forbidden or nearly so: its Kane energy 2|p|²/m is under 0.01 eV. No transition at that point up to 3.0 eV higher has a mean Kane energy of 1 eV. But absorption is strong just above that gap, so the transition across the least direct gap doesn't describe the edge.", "The polarisations' onsets lie close together: their spread, from where one reaches 1 per μm to where all do, is 0.04 eV.", "Up to 9 eV, the mean ε₂, smoothed by 0.1 eV, has 5 peaks, of which the lowest in energy and the most prominent are 6.2 at 2.3 eV, 9.2 at 2.9 eV, 7.8 at 4.0 eV and 7.4 at 6.4 eV.", "Light of 589 nm lies above the direct gap, so the index there is the real part of a complex one, which we haven't tested and which can change fast with the wavelength. The mean index doesn't rise from 656 nm to 486, where it is 3.42 and 2.89, so it has no Abbe number.", "Sunlight (AM1.5G) offers 26.0 mA/cm² above the band gap of 1.59 eV, of which a film 500 nm thick on a mirror, with no reflection at its front, absorbs 22.6 by direct transitions. With only the radiative loss of a perfect absorber with that gap, a film's efficiency would be 26.7%. That is as uncertain as the absorption near the edge.", "The shift exceeds the gap that it corrects, so the strength of the absorption near the edge is uncertain. Where that absorption is strong, the index is uncertain too, even at long wavelengths. In a magnet one shift for all transitions is crude, and those within an ion's own shell, which colour many such crystals, are missing. With Pb and Pu, spin–orbit coupling could lower the edge by anything from almost nothing to about 1.2 eV, and no value from this spectrum is corrected for that. If p, d or f levels of Pb and Pu form a band edge, spin–orbit coupling mixes them, which can brighten a weak or forbidden transition, though not one that parity forbids. r²SCAN misplaces the f levels of Pu, so the transitions from or to them are unreliable.", "The remaining notes are on the crystal's structure and ground state.", "The ground state's moments on plutonium are the spins alone, without the orbital moments that spin–orbit coupling brings. The real moments on plutonium, and their order, may be quite different, or they may vanish."]}, "run_times": {"this_property": ["HSE06 single point with band energies, 2 runs (18 atoms, 32 k-points, bands at 1 k-point, spin-polarised): 3.6 min each on 16 vCPUs (Intel Xeon).", "PBEsol+U single point, 2 runs (18 atoms, 12 k-points, spin-polarised): 18 to 30 s each on 4 vCPUs (Intel Xeon).", "PBEsol+U search for the lowest filling of the orbitals (18 atoms, 12 k-points, spin-polarised, light settings): 53 s on 4 vCPUs (Intel Xeon).", "r²SCAN single point with independent-particle optics, 2 runs (18 atoms, 196 k-points, spin-polarised): 94 s (1 k-point for the optics, 58 empty bands) and 16 min (90 empty bands, k·p interpolation between the k-points) on 16 vCPUs (Intel Xeon).", "Together these used 6.7 vCPU-hours."]}}